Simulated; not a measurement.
{"formula": "BaMn2(PO4)2", "space_group": "R-3", "property": "magnetic ordering temperature, exchange couplings and magnons", "method": {"name": "r²SCAN+U (U = 1.7 eV on Mn) fit to collinear orders' energies, with a classical Monte Carlo", "program": "The DFT code and UppASD 6.0.2", "known_error": "On oxides and fluorides with a U it was mostly too low, and came within a quarter of the measured ordering temperature for 7 of 9 in our first test but only 1 of 11 in a second, where it gave 0.1 to 2 times the measured one, and it was far too high for a ferromagnetic iodide."}, "notes": ["The couplings are from the energies of collinear orders, with the relaxed crystal held. 11 runs were made, in cells of up to 26 atoms. The k-meshes have 36 to 64 points.", "The Curie–Weiss temperature is much rougher than an ordering temperature, and can have the wrong sign where couplings compete.", "A coupling's neighbours are the number of such pairs that an atom of its first site has, on average.", "With the same couplings, quantum spins S would have mean-field and Curie–Weiss temperatures (S + 1)/S times as large as these classical ones.", "With a U the couplings and magnons may still be too strong. Classical spins order too low, which can hide that in the temperature.", "The remaining notes are on the crystal's structure and ground state.", "In our tests on oxides of divalent Mn or Ni, the gap in r²SCAN with a U was mostly too narrow, by up to 1.8 eV.", "r²SCAN+U can choose the wrong magnetic order, or give one to a crystal that really has none."], "caution": "Some of these results are doubtful; see the notes after them.", "values": {"neel_temperature_K": 120, "mean_field_temperature_K": 310, "curie_weiss_temperature_K": -316, "model_keeps_the_order": true, "magnon_bandwidth_meV": 32, "fastest_magnon_speed_km_per_s": 11, "mean_spins_with_what_they_induce_μB": {"Mn": 5.0}, "chief_couplings": [{"pair": "Mn–Mn", "distance_Å": 2.89, "neighbours": 3, "spins": "opposed", "J_meV": -25.8}, {"pair": "Mn–Mn", "distance_Å": 4.98, "neighbours": 6, "spins": "parallel", "J_meV": -0.12}, {"pair": "Mn–Mn", "distance_Å": 5.76, "neighbours": 3, "spins": "opposed", "J_meV": -1.2}]}, "structure": {"cell": {"a": 4.981, "c": 22.998}, "sites": [["Ba", "3a", 0, 0, 0], ["Mn", "6c", 0, 0, 0.1739], ["P", "6c", 0, 0, 0.4222], ["O", "6c", 0, 0, 0.3565], ["O", "18f", 0.0207, 0.3045, 0.555]], "relaxed_in": "r²SCAN+U (U = 1.7 eV on Mn)", "starting_structure": "a calculated one, made by putting other elements into a structure from the Materials Project or the Crystallography Open Database and relaxing it with the learned potential PET-OMat"}, "ground_state": {"method": "r²SCAN+U", "program": "dft", "energy_above_hull_meV_per_atom": 0, "magnetic_order": "antiferromagnetic"}, "notes_on_the_results": {"notes": ["They are fitted to E = −Σ J e·e over pairs of unit vectors, so a positive J favours parallel spins. There are 4 couplings, out to 7.9 Å, which take in those of longer bonds. Of the couplings, 1 is too small to tell from none, and taken as none. The fit misses the energies by 0.00 meV per spin, where those energies span 81 meV per spin.", "All of one atom's couplings add up to: Mn +80.2 meV. In such a sum each counts as positive where it favours this order. In the model, parallel spins lie 81 meV per spin above this order, with the structure held.", "In the model this order is stable against every small turn, so no spiral, canting or other order lies lower.", "In one direction its order has next to no stiffness, since its layers or chains are hardly coupled or since couplings cancel, and a lone layer or chain of such spins never quite orders. So the Monte Carlo's figure is only an estimate: the temperature at which the order spreads across the finite sample that was simulated, or across one of its layers. Whether and where the real crystal orders would depend on its anisotropy and on quantum fluctuations, which are left out.", "The magnons are from linear spin-wave theory without anisotropy. The long waves' speed in the slowest direction couldn't be settled."]}, "run_times": {"this_property": ["r²SCAN+U single point, 2 runs (13 atoms, 64 k-points, spin-polarised): 9 to 15 s each on 4 vCPUs (AMD EPYC).", "r²SCAN+U single point, 9 runs (26 atoms, spin-polarised): from 9 s (49 k-points) to 24 s (36 k-points) on 16 vCPUs (AMD EPYC), summing to 2.0 min.", "UppASD, classical Heisenberg Monte Carlo temperature scan with the model's ground state and spin waves (2 spins and 12 couplings per cell, supercells of some thousands of spins): 28 s on 16 vCPUs (AMD EPYC).", "Together these used 41 vCPU-minutes."]}}